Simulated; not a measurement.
{"formula": "Ca3MgS4", "space_group": "P4/mmm", "property": "effective masses", "method": {"name": "r²SCAN without spin–orbit coupling or phonons, as the bare bands' conductivity masses, averaged over each edge's carriers at 300 K", "program": "The DFT code and BoltzTraP2 26.3.1", "known_error": "In our tests against HSE06 with spin–orbit coupling, r²SCAN's mean masses were 8% off for the electrons of 12 semiconductors and 13% off for the holes of nine, which were mostly too light."}, "notes": ["A carrier's mass is the harmonic mean over directions.", "The distance to the next band is the least at one k-point, among the states within 0.1 eV of the edge.", "Spin–orbit coupling splits a degenerate valence top, and can make the holes' density-of-states mass lighter.", "The remaining notes are on the crystal's structure and ground state.", "The gap in r²SCAN is typically 20 to 30% too narrow, by our tests."], "structure": {"cell": {"a": 3.965, "c": 11.123}, "sites": [["Ca", "1a", 0, 0, 0], ["Ca", "2h", 0.5, 0.5, 0.2559], ["Mg", "1b", 0, 0, 0.5], ["S", "1c", 0.5, 0.5, 0], ["S", "1d", 0.5, 0.5, 0.5], ["S", "2g", 0, 0, 0.2608]], "relaxed_in": "r²SCAN", "starting_structure": "a calculated one from the Alexandria database"}, "values": {"electron_mass_mₑ": 0.47, "electron_masses_by_direction_mₑ": {"in the ab plane": 0.32, "along c": 9.5}, "electron_density_of_states_mass_mₑ": 0.77, "effective_density_of_conduction_states_at_300_K_per_cm3": 1.7e+19, "conduction_bottom_at": "Γ", "distance_to_the_next_conduction_band_eV": 0.56, "hole_mass_mₑ": 0.98, "hole_masses_by_direction_mₑ": {"in the ab plane": 0.89, "along c": 1.2}, "hole_density_of_states_mass_mₑ": 1.5, "effective_density_of_valence_states_at_300_K_per_cm3": 4.7e+19, "valence_top_at": "Γ", "distance_to_the_next_valence_band_eV": 0.0}, "ground_state": {"method": "r²SCAN", "program": "dft", "energy_above_hull_meV_per_atom": 42, "magnetic_order": "none"}, "notes_on_the_results": {"notes": ["Two bands meet at the valence top."]}, "run_times": {"this_property": ["r²SCAN single point with band energies, 4 runs (8 atoms, 50 k-points): from 9 s (bands at 44 k-points) to 17 s (bands at 124 k-points) on 4 vCPUs (AMD EPYC), summing to 53 s.", "r²SCAN single point with band energies, 2 runs (8 atoms, 50 k-points, bands at 320 k-points): 12 s each on 16 vCPUs (AMD EPYC).", "BoltzTraP2, band interpolation and Boltzmann transport (8 atoms, 6 bands, 397 irreducible k-points): 12 s on 4 vCPUs (AMD EPYC).", "Together these used 11 vCPU-minutes."]}}